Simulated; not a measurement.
{"formula": "Tl2SnS3", "space_group": "C2/m", "property": "an insulator's band gap by Slater's half-occupation idea, a semilocal stand-in for GW", "method": {"name": "the DFT-1/2 method, starting from the crystal as relaxed in r²SCAN+rVV10", "program": "VASP 6.6.1; Quantum ESPRESSO 7.5 for the free atoms' tabulated potentials", "run_in": "PBEsol-1/2", "in_general": "Ferreira, Marques and Teles's method (2008) adds to PBEsol the change in an atom's potential on losing half an electron, cut off to give the widest gap. It is self-consistent, without spin–orbit coupling. Against Tran and Blaha's measured gaps (2017), ours average 0.3 eV too wide for 32 semiconductors (at worst 1.0), and too narrow for five wide-gap oxides (0.5), seven wide-gap halides (1.0), and copper(I) oxide and halides (0.9). Quantum ESPRESSO's atomic code gives that change in the potential, and VASP the levels. Our own scripts trim the change, add it to the PAW data, choose the shells and radii, and find the band edges.", "caveats": ["Its base functional and its rule for d shells were kept here partly because the alternatives overshot measured gaps further, and this crystal may have been among those compared."]}, "values": {"band_gap_in_PBEsol-1/2_in_eV": 1.74, "excess_of_the_least_direct_gap_over_the_band_gap_in_PBEsol-1/2_in_eV": 0}, "structure": {"cell": {"a": 22.97, "b": 3.851, "c": 7.376, "beta": 93.69}, "sites": [["Tl", "4i", 0.0076, 0, 0.2535], ["Tl", "4i", 0.1614, 0, 0.7854], ["Sn", "4i", 0.3496, 0, 0.7224], ["S", "4i", 0.2172, 0, 0.2815], ["S", "4i", 0.4099, 0, 0.4742], ["S", "4i", 0.4139, 0, 0.9874]], "relaxed_in": "r²SCAN+rVV10", "starting_structure": "a measured one from the Crystallography Open Database"}, "notes_on_the_results": {"notes": ["Band gap in PBEsol-1/2, by VASP, on the structure that r²SCAN+rVV10 gave: 1.74 eV, direct, at Γ.", "In plain PBEsol, the valence top's projection on the atoms' orbitals is 59% S p and 32% Tl s. Half an electron was taken from each of S 3p and Tl 6s.", "The radii were scanned on a coarser k-mesh, where plain PBEsol gives a gap of 0.73 eV. With S 3p's potential cut off at 1.45, 1.69 and 1.98 Å, the gap is 1.53, 1.71 and 1.65 eV, against 0.81 without it, so 1.76 Å was taken, at the peak of a curve through those. With Tl 6s's potential cut off at 1.55, 1.81 and 2.12 Å, the gap is 1.63, 1.73 and 1.65 eV, against 1.18 without it, so 1.83 Å was taken, at the peak of a curve through those.", "With the correction, the projection is 62% S p and 31% Tl s at the valence top, and 37% Sn s, 29% S p and 13% S s at the conduction bottom.", "Band gap in r²SCAN+rVV10 itself, by our DFT code in the ground state: 1.07 eV, indirect, from Γ to the zone-boundary point k = (0.5, 0.5, 0). Here k is in the reciprocal axes of the conventional cell."]}, "run_times": {"this_calculation": ["VASP, PBEsol-1/2 ground state and band-edge search, with the coarser runs that choose the correction (12 atoms, 36 k-points): 9.7 min on 16 vCPUs (Intel Xeon)."]}}